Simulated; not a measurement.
{"formula": "CaB3O3(OH)5·4H2O", "space_group": "P2_1/c", "property": "relaxed structure and ground state", "method": {"name": "BEEF-vdW", "program": "VASP 6.6.1", "in_general": "The crystal is relaxed with density functional theory in VASP, a plane-wave PAW code, using BEEF-vdW, a nonlocal van der Waals functional that was trained on molecules, solids and surfaces, with spin. DFT starts from a learned potential's guess (PET-MAD or PET-OMat) where that lies near the starting structure, and from the starting structure too where the guess goes far. A few collinear magnetic orders are tried wherever a moment survives, and the relaxation keeps the starting symmetry unless such an order lowers it. All this is at 0 K, for perfectly ordered crystals, without zero-point energy, spin–orbit coupling or a Hubbard U. VASP gives the energies, forces and stresses, and our own optimiser moves the atoms and the cell, with the stress corrected for the finite cutoff."}, "structure": {"cell": {"a": 8.608, "b": 12.481, "c": 10.867, "beta": 114.09}, "sites": [["Ca", "4e", 0.1531, 0.1302, 0.0342], ["H", "4e", 0.0137, 0.7011, 0.7739], ["H", "4e", 0.1832, 0.7472, 0.0117], ["H", "4e", 0.2158, -0.0284, 0.4431], ["H", "4e", 0.169, 0.1238, 0.5892], ["H", "4e", 0.3012, 0.089, 0.3211], ["H", "4e", 0.325, 0.5949, 0.6321], ["H", "4e", 0.3387, 0.6118, 0.8298], ["H", "4e", 0.3454, 0.1632, 0.5991], ["H", "4e", 0.3864, 0.1017, 0.8944], ["H", "4e", 0.3567, 0.7316, 0.8071], ["H", "4e", 0.3544, 0.2093, 0.333], ["H", "4e", 0.4161, 0.6134, 0.1726], ["H", "4e", 0.4886, 0.6439, 0.4712], ["B", "4e", 0.0167, 0.5356, 0.7555], ["B", "4e", 0.1719, 0.6006, 0.4264], ["B", "4e", 0.2176, 0.5656, 0.2154], ["O", "4e", -0.0151, 0.6475, 0.7038], ["O", "4e", 0.023, 0.531, 0.3649], ["O", "4e", 0.0923, 0.0096, 0.6718], ["O", "4e", 0.1019, 0.7044, 0.4492], ["O", "4e", 0.1989, 0.5205, 0.8499], ["O", "4e", 0.2245, 0.1805, 0.5606], ["O", "4e", 0.2655, 0.6183, 0.3367], ["O", "4e", 0.2999, 0.5863, 0.1306], ["O", "4e", 0.2902, 0.549, 0.5533], ["O", "4e", 0.3501, 0.1446, 0.2821], ["O", "4e", 0.3982, 0.1576, 0.9587], ["O", "4e", 0.4095, 0.6632, 0.8061]], "relaxed_in": "BEEF-vdW", "starting_structure": "one from the Crystallography Open Database (Clark, Acta Crystallographica, 1959, doi:10.1107/S0365110X59000457), to which we added H by geometry", "before_relaxation": {"space_group": "P2_1/c", "cell": {"a": 8.405, "b": 12.06, "c": 10.63, "beta": 114}, "sites": [["Ca", "4e", 0.16, 0.129, 0.022], ["H", "4e", 0.0565, 0.7186, 0.7778], ["H", "4e", 0.154, 0.7328, 0.0218], ["H", "4e", 0.2016, 0.0012, 0.4505], ["H", "4e", 0.2063, 0.1214, 0.6147], ["H", "4e", 0.2621, 0.113, 0.2819], ["H", "4e", 0.3215, 0.5918, 0.6401], ["H", "4e", 0.3351, 0.6268, 0.8426], ["H", "4e", 0.3404, 0.1774, 0.5594], ["H", "4e", 0.3449, 0.0835, 0.882], ["H", "4e", 0.3817, 0.7485, 0.8033], ["H", "4e", 0.3879, 0.2204, 0.3163], ["H", "4e", 0.4121, 0.5927, 0.134], ["H", "4e", 0.4874, 0.6446, 0.5036], ["B", "4e", 0.024, 0.533, 0.768], ["B", "4e", 0.165, 0.608, 0.427], ["B", "4e", 0.211, 0.578, 0.206], ["O", "4e", 0.01, 0.652, 0.72], ["O", "4e", 0.018, 0.532, 0.361], ["O", "4e", 0.081, 0.01, 0.664], ["O", "4e", 0.088, 0.708, 0.457], ["O", "4e", 0.213, 0.514, 0.863], ["O", "4e", 0.216, 0.166, 0.54], ["O", "4e", 0.248, 0.631, 0.326], ["O", "4e", 0.29, 0.601, 0.123], ["O", "4e", 0.296, 0.56, 0.548], ["O", "4e", 0.356, 0.15, 0.264], ["O", "4e", 0.385, 0.149, 0.943], ["O", "4e", 0.414, 0.669, 0.812]]}}, "values": {"volume_Å3_per_atom": 9.19, "density_g_per_cm3": 1.73, "formation_energy_eV_per_atom": -1.502, "band_gap_eV": 4.85, "least_direct_gap_eV": 4.86, "magnetic_order": "none"}, "notes_on_the_results": {"notes": ["Relaxed CaB₃O₃(OH)₅·4H₂O: space group P2_1/c, 116 atoms in the primitive cell, 9.19 Å³ per atom, 1.73 g/cm³", "Neighbours: Ca has 8 O at 2.38 to 2.65 Å. H1, H10 and H11 have 1 O at 0.97 Å, and face 1 O at 2.08 to 2.11 Å (O–H···O 170 to 172°). H2 has 1 O at 0.96 Å, and faces 1 O at 2.38 Å (O–H···O 160°). H3, H4, H6, H8, H12 and H13 have 1 O at 0.97 to 0.98 Å, and face 1 O at 1.91 to 2.00 Å (O–H···O 160 to 179°). H5 and H7 have 1 O at 0.99 Å, and face 1 O at 1.72 to 1.73 Å (O–H···O 166 to 173°). H9 has 1 O at 0.96 Å, and faces 1 O at 2.91 Å (O–H···O 140°, beyond van der Waals contact). B1 and B2 have 4 O at 1.46 to 1.51 Å. B3 has 3 O (1 at 1.36, 1 at 1.38 and 1 at 1.40 Å). O1, O4 and O9 have 1 H at 0.96 to 0.97 Å, 1 B at 1.48 to 1.49 Å and 1 Ca at 2.38 to 2.50 Å. O2 has 2 B at 1.46 and 1.47 Å (126° apart) and 2 Ca at 2.53 and 2.65 Å. O3 and O7 have 2 B at 1.36 to 1.51 Å (121 to 123° apart). O5 and O8 have 1 H at 0.97 Å and 1 B at 1.40 to 1.49 Å. O6, O10 and O11 have 2 H at 0.96 to 0.99 Å (102 to 106° apart) and 1 Ca at 2.43 to 2.58 Å. O12 has 2 H at 0.97 and 0.99 Å (103° apart).", "The strongest bonds, judged by their lengths, form separate Ca₂H₂₂B₆O₂₂ and H₂O groups, and the shortest contact between those is H–O at 1.73 Å. Between atoms other than H it is O–O at 2.72 Å.", "DFT ends in this structure from the starting structure. From a learned potential's guess it ends with 20 of the 116 atoms over 0.15 Å from their places here, by up to 0.93 Å for H. That is 170 meV lower for all 116 atoms together.", "Formation energy: −1.502 eV per atom, from fcc Ca (space group Fm-3m), H₂ molecules, α-rhombohedral B (space group R-3m) and O₂ molecules.", "Magnetism: no moments survive from a start with parallel spins.", "Band gap (BEEF-vdW): 4.85 eV, indirect, from the zone-boundary point k = (0.5, 0, 0) to Γ. The least direct gap is 4.86 eV, at Γ. Here k is in the reciprocal axes of the conventional cell."]}, "run_times": {"this_calculation": ["The learned potential PET-MAD, first guess at the structure, which DFT may not use (116 atoms): 77 s on 4 vCPUs (AMD EPYC).", "VASP, BEEF-vdW single point, 2 runs (116 atoms, 6 k-points, spin-polarised, light settings): 13 to 14 min each on 32 vCPUs (Intel Xeon).", "The learned potential PET-OMat, finite-difference Hessian to precondition DFT's relaxation, 6 runs (116 atoms): 54 to 63 s each on 4 vCPUs, summing to 5.8 min.", "VASP, BEEF-vdW relaxation, 5 runs (116 atoms): from 28 min (4 k-points, 5 steps) to 67 min (6 k-points, 8 steps) on 32 vCPUs, summing to 4.1 h.", "VASP, BEEF-vdW relaxation, unconverged (116 atoms, 4 k-points, 26 steps): 2.8 h on 32 vCPUs (Intel Xeon).", "VASP, BEEF-vdW single point with band energies (116 atoms, 12 k-points, bands at 49 k-points): 64 min on 32 vCPUs (Intel Xeon).", "Together these used 270 vCPU-hours."]}}